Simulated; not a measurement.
{"formula": "AmO2(H2AsO4)2·H2O", "space_group": "C2/c", "property": "Bader charges", "method": {"name": "r²SCAN+rVV10, with Bader's analysis of the density", "program": "our DFT code", "known_error": "In our tests on over 100 crystals, our DFT code's and VASP's mean charges of an element differed by 0.01 e in the median, and by about 0.3 e at most, in perchlorates, where our DFT code's match a calculation with all the electrons."}, "notes": ["Sites are numbered by element in the order of the structure's list, and are given only where an element's atoms differ by 0.05 e or more.", "A Bader charge is not an oxidation state: in a salt it's usually smaller, and in an alloy it also counts how the atoms share the space.", "Our own script averages the atoms' charges, and gives any maximum of the density on a bond between two like atoms of a non-metal or metalloid to those atoms.", "The values leave out spin–orbit coupling.", "The remaining notes are on the crystal's structure and ground state.", "Nearly all the compounds of Am from which the hull is built are copies of like elements' compounds, so a missing competing phase is likelier than usual.", "A partly filled 5f shell has several states in r²SCAN, and a calculation can end in one that is up to 0.1 eV per atom above the lowest, with another gap and another ranking of the magnetic orders. In our tests against measurement, r²SCAN bound trivalent americium too weakly, by about 0.8 eV for each Am atom, and tetravalent by 0.4. So it can make americium divalent where it really isn't.", "r²SCAN puts the filled 5f levels of americium too high and the empty ones too low, so the real gap may be much wider than r²SCAN's, as it was by 1.5 to 2 eV in our tests of three dioxides.", "r²SCAN+rVV10 can choose the wrong magnetic order, or give one to a crystal that really has none."], "caution": "The crystal's structure or ground state is in some doubt; see the notes after the results.", "structure": {"cell": {"a": 13.089, "b": 8.728, "c": 8.847, "beta": 125.47}, "sites": [["Am", "4e", 0, 0.1534, 0.25], ["H", "8f", 0.0611, 0.1884, 0.7537], ["H", "8f", 0.099, 0.3987, 0.081], ["H", "8f", 0.2432, 0.1107, 0.2204], ["As", "8f", 0.1873, 0.5056, 0.4415], ["O", "4e", 0, 0.8766, 0.25], ["O", "8f", 0.0559, 0.1549, 0.481], ["O", "8f", 0.0715, 0.4159, 0.9508], ["O", "8f", 0.1299, 0.3605, 0.2895], ["O", "8f", 0.1958, 0.0442, 0.3417], ["O", "8f", 0.2259, 0.3488, 0.8525]], "relaxed_in": "r²SCAN+rVV10", "starting_structure": "a guess, made by putting other elements into another crystal's structure, with its cell estimated from like compounds, by learned potentials and a fit to DFT's volumes"}, "values": {"mean_charges_e": {"Am": 2.68, "H": 0.65, "As": 2.85, "O": -1.12}, "charges_of_unlike_sites_e": {"O1": -1.2, "O2": -0.69, "O3": -1.21, "O4": -1.21, "O5": -1.2, "O6": -1.21}, "mean_basin_volumes_Å3": {"Am": 13.8, "H": 1.6, "As": 7.6, "O": 15.2}}, "ground_state": {"method": "r²SCAN+rVV10", "program": "our DFT code", "energy_above_hull_meV_per_atom": 15, "magnetic_order": "ferromagnetic", "kind_of_order_is_decided_in_this_method": false}, "notes_on_the_results": {"notes": ["The remaining notes are on the crystal's structure and ground state.", "The ground state's moments on americium are the spins alone, without the orbital moments that spin–orbit coupling brings. The real moments on americium, and their order, may be quite different, or they may vanish.", "The magnetic order is undecided, since the lowest states are too close to rank with confidence."]}, "run_times": {"this_property": ["Our DFT code, r²SCAN+rVV10 single point with Bader charges (40 atoms, 100 k-points, spin-polarised): 61 s on 16 vCPUs (Intel Xeon)."]}}